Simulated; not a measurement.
{"formula": "MnSe2", "space_group": "Pa-3", "property": "the band gap in LAK, TASK, mTASK or HLE17, semilocal stand-ins for a hybrid", "method": {"name": "a meta-GGA made for gaps, starting from the crystal as relaxed in r²SCAN", "program": "VASP 6.6.1", "settings": {"functional": "mTASK"}, "run_in": "mTASK", "in_general": "Each meta-GGA is self-consistent on the ground state's structure and magnetic order, without spin–orbit coupling. In our tests against measured gaps, mean errors for s–p semiconductors and wide-gap insulators were: TASK +0.1 and −0.5 eV, mTASK +0.4 and +0.5, LAK −0.2 and −2.4, HLE17 −0.3 and −1.7, and r²SCAN −0.6 and −2.5. All were low for oxides with empty d shells, and TASK averaged −0.7 in oxides and fluorides. VASP gives the levels, and our own scripts find the band edges. Any check in GPAW calls Libxc through a wrapper of our own for LAK and HLE17, and makes some of its PAW files afresh."}, "values": {"band_gap_in_mTASK_in_eV": 1.52, "excess_of_the_least_direct_gap_over_the_band_gap_in_mTASK_in_eV": 0.06}, "structure": {"cell": {"a": 6.407}, "sites": [["Mn", "4a", 0, 0, 0], ["Se", "8c", 0.3924, 0.3924, 0.3924]], "relaxed_in": "r²SCAN", "starting_structure": "a measured one from the Crystallography Open Database"}, "notes_on_the_results": {"notes": ["Band gap in mTASK, by VASP, on the structure and in the magnetic order that r²SCAN gave: 1.52 eV, indirect. The least direct gap is 1.58 eV. That is in the zone of the magnetic cell, which is twice as large as the crystal's primitive cell and folds its bands.", "Band gap in r²SCAN itself, by our DFT code in the ground state: 0.77 eV, indirect.", "Moments within atomic spheres in mTASK: Mn 4.58 μB (r²SCAN has 4.34)."]}, "run_times": {"this_calculation": ["VASP, mTASK ground state and band-edge search, including its r²SCAN start (24 atoms, 48 k-points, spin-polarised): 80 min on 16 vCPUs (Intel Xeon)."]}}